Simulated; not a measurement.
{"material": "amorphous SiO₂/largely crystalline HfO₂ with an oxide layer of 75% Sm and 25% Ta", "family": "dipole layers between amorphous silica and largely crystalline hafnia", "design": {"dopant": "Sm", "codopant": "Ta", "share": 25}, "added_cations_1e14_per_cm2": {"Sm": 5.44, "Ta": 1.81}, "method": "Learned potentials made this structure. NEP89 quenched the two films, and PET-MAD relaxed them, and then, with every mass set to 25 u, melted the middle of the stack at 5000 K, held it at 3200 K for 4.5 ps, cooled it to 1400 K in 9 ps and then to 100 K, and relaxed it. r²SCAN in our DFT code at 500 eV (PAW, Γ point, dipole correction) then relaxed it for up to 12 steps, towards 0.12 eV/Å. Atoms tagged 0 stayed where the potentials put them, and those tagged 2 moved as one body. The undoped stacks' and crystalline oxides' values were calculated beforehand in our DFT code, with the same PAW files. A threshold shift is the vacuum step of a blank, which is the same stack with a layer of HfO₂, less this stack's. The learned potential is poor for open 4f shells, so it melted Y in place of Sm, and only the DFT relaxation tells the two apart. There Sm is trivalent, with its 4f electrons held in the core, so their levels are left out of the gap.", "check_against_measurements": "This method missed its check: for six elements, differences between mean shifts were 0.32 V off, where 0.25 was allowed and predicting no change gives 0.44. That supports a large change's direction, and not its size. The other quantities are unchecked. No measured shift was compared for Sm.", "limits": "There is no silicon channel, gate metal or fixed charge, and the layer was put at the interface by hand. The potentials have no explicit long-range electrostatics. PET-MAD's energies favour large dipoles more than r²SCAN's do, so it probably exaggerates differences between layers. The slab's free faces can set its gap. The melt's height is fixed by an assumed volume for each oxide, which the added thickness mostly repeats.", "note": "This is one small glass. Its step scatters from glass to glass by 0.6 to 1.2 V, depending on the layer, so only the mean of many is a prediction. A state's shares are as our DFT code divides it among the atoms, and another division would give other shares.", "caution": "Some of these results are doubtful; see the notes after them.", "zero_of_the_shifts": "The blank only adds HfO₂ to HfO₂, which should shift nothing, yet its vacuum step lies 0.26 ± 0.05 V from that of the stack with no layer, for an unknown cause. So the zero of these shifts is unsure by about that much, and those from the blank were mostly more negative than the measured ones.", "threshold_shift_of_all_cells_V": {"mean": -0.351, "standard_error": 0.07, "cells": 128, "mean_from_the_stack_with_no_layer": -0.087}, "r2SCAN": {"vacuum_step_hafnia_less_silica_eV": -1.215, "slab_gap_eV": 4.368, "highest_filled_state_shares": {"O": 0.95, "Si": 0.01, "Hf": 0.01, "Ta": 0.0, "Sm": 0.03}, "lowest_empty_state_shares": {"O": 0.39, "Si": 0.0, "Hf": 0.49, "Ta": 0.12, "Sm": 0.0}, "threshold_shift_V": 0.07, "largest_force_left_eV_per_angstrom": 0.18, "dopants": {"Sm": {"effective_coordination_number": 4.91, "oxygen_bond_angstrom": 2.302, "share_of_its_oxygens_on_Si": 0.58, "share_of_its_oxygens_on_Hf": 0.33}, "Ta": {"effective_coordination_number": 5.14, "oxygen_bond_angstrom": 1.94, "share_of_its_oxygens_on_Si": 0.09, "share_of_its_oxygens_on_Hf": 0.73}}, "Si_O_Si_bridges": 42, "oxygens_on_one_Si": 12, "O_O_bonds": 0}, "structure_from_the_learned_potentials": {"cell_angstrom": [10.5, 10.5, 29.0], "elements": "O O O O O O O O O Si O O Si Si O Si Si Si O O O O O O O Si O O O O O Si O O O O O O O O O O Si Si Si O Si O O O Si O O O Si Si O O Si Si Si O Si O Si Si O O Si O Si Si O Hf O O Hf Hf Hf O O Hf Hf O O O O Hf O O O O Hf Hf Hf Hf Hf O O O O Hf Hf O O O Hf O Hf O O O Hf Hf O O Hf O O Hf O Hf O O O Hf Hf O O O O O O Hf O O O O O O O O O O O Ta O O O Sm O O O Sm Sm Sm O Sm Ta O O O Sm O O O", "tags": "0110111011010100010100100010011100100001110011011111110100010000010011112111221212211112112211111122211222221222112122222212122111112212221211111111111111111111111111", "positions_angstrom": [[2.528, 2.356, 7.576], [2.866, 7.784, 10.851], [9.51, 0.598, 10.26], [9.384, 2.866, 5.303], [4.32, 4.588, 12.041], [0.709, 4.217, 11.338], [7.242, 10.198, 11.21], [5.701, 1.542, 7.961], [4.989, 2.206, 10.727], [1.677, 7.781, 9.756], [9.777, 0.232, 5.573], [0.698, 6.643, 10.316], [1.121, 2.605, 8.35], [8.1, 1.125, 10.851], [4.651, 5.591, 5.033], [5.046, 5.304, 8.187], [5.757, 1.38, 6.348], [9.937, 9.699, 9.557], [10.267, 6.33, 7.388], [0.108, 6.719, 16.276], [6.161, 8.542, 7.691], [0.676, 4.146, 8.193], [4.925, 8.615, 12.297], [8.3, 8.687, 6.021], [2.06, 7.514, 8.174], [2.782, 2.344, 5.957], [2.879, 10.211, 11.958], [6.246, 7.569, 5.248], [6.214, 5.723, 7.156], [9.103, 8.549, 10.324], [0.975, 9.264, 9.751], [10.294, 5.459, 10.907], [2.756, 3.814, 5.269], [6.211, 10.37, 5.874], [7.38, 2.045, 9.744], [10.495, 1.789, 7.508], [9.468, 9.701, 8.027], [2.093, 6.323, 5.864], [4.251, 1.66, 5.735], [4.558, 9.282, 9.758], [1.244, 2.147, 9.876], [6.658, 7.773, 10.222], [6.706, 8.83, 6.194], [8.045, 3.649, 5.889], [3.791, 9.105, 11.261], [4.901, 2.34, 13.412], [3.29, 5.213, 5.852], [7.967, 7.974, 12.56], [7.975, 1.815, 12.286], [4.762, 6.657, 9.037], [4.264, 3.001, 12.04], [5.593, 4.02, 9.004], [5.523, 2.783, 17.922], [9.484, 5.847, 12.243], [1.117, 7.121, 6.903], [1.05, 8.04, 16.13], [1.428, 1.684, 5.308], [7.371, 4.934, 5.061], [9.78, 4.975, 8.155], [1.227, 2.68, 11.421], [6.162, 5.963, 5.55], [6.855, 2.518, 5.913], [9.676, 9.382, 6.456], [8.59, 4.231, 7.329], [10.389, 1.69, 5.877], [5.504, 8.115, 9.115], [3.717, 4.89, 7.382], [0.492, 8.458, 6.211], [7.701, 8.617, 11.09], [9.263, 5.132, 9.682], [5.849, 2.448, 9.339], [8.176, 6.386, 13.019], [3.53, 9.077, 23.967], [3.639, 4.157, 18.373], [3.384, 3.593, 16.365], [7.081, 5.392, 20.26], [1.781, 2.677, 23.537], [1.782, 7.926, 23.534], [1.444, 3.045, 16.352], [7.033, 6.636, 23.903], [5.279, 5.328, 18.33], [3.53, 5.262, 22.436], [5.281, 7.925, 23.535], [3.568, 0.196, 20.258], [7.164, 1.701, 14.875], [8.88, 3.129, 18.626], [6.842, 7.901, 20.033], [0.035, 0.012, 22.436], [8.964, 8.442, 19.025], [3.601, 2.707, 19.799], [0.029, 3.827, 23.96], [5.28, 9.392, 22.147], [1.988, 1.403, 19.789], [5.296, 1.506, 19.741], [5.188, 6.773, 19.738], [9.074, 5.392, 16.2], [7.112, 4.113, 18.513], [3.49, 7.905, 19.632], [0.032, 6.638, 23.903], [3.532, 1.387, 23.909], [1.782, 4.141, 22.145], [7.06, 9.321, 18.64], [3.585, 9.3, 18.123], [8.783, 9.396, 22.143], [1.783, 1.414, 21.955], [8.784, 6.667, 21.949], [8.781, 2.675, 23.53], [0.032, 9.079, 23.961], [8.603, 1.63, 19.821], [7.028, 3.826, 23.956], [5.278, 1.413, 21.949], [7.032, 1.386, 23.9], [8.71, 6.65, 19.869], [1.83, 6.544, 19.747], [5.281, 6.664, 21.951], [6.635, 9.338, 14.505], [5.279, 2.676, 23.53], [8.78, 4.144, 22.142], [8.787, 1.416, 21.947], [0.031, 5.261, 22.435], [1.784, 6.663, 21.951], [7.031, 0.009, 22.434], [0.033, 0.56, 20.182], [3.531, 3.828, 23.962], [1.817, 10.454, 18.342], [7.03, 5.261, 22.434], [3.531, 0.01, 22.44], [1.294, 1.531, 15.216], [5.337, 8.028, 17.896], [3.563, 5.425, 20.318], [7.457, 8.632, 16.744], [7.044, 0.21, 20.294], [1.784, 9.39, 22.143], [8.782, 7.928, 23.531], [0.809, 8.283, 19.539], [3.531, 6.636, 23.906], [0.032, 1.386, 23.906], [5.279, 4.142, 22.14], [2.06, 5.334, 18.197], [7.032, 9.077, 23.96], [10.491, 5.705, 20.305], [2.706, 2.569, 12.021], [7.301, 4.292, 16.345], [5.343, 0.034, 18.366], [6.874, 5.547, 12.783], [5.638, 8.421, 15.854], [5.093, 6.907, 14.95], [8.741, 0.26, 18.32], [9.633, 0.02, 14.013], [8.856, 8.868, 15.029], [2.341, 8.052, 17.071], [10.188, 3.838, 15.619], [1.478, 2.603, 18.256], [1.379, 0.051, 13.59], [5.669, 3.035, 15.647], [9.264, 2.085, 14.098], [8.511, 6.569, 14.61], [6.246, 0.59, 13.246], [10.443, 9.655, 18.63], [8.479, 5.775, 18.08], [10.458, 9.207, 16.766], [4.248, 9.618, 16.095], [4.963, 6.468, 12.792], [1.102, 8.559, 14.604], [6.878, 2.726, 20.087], [0.335, 1.844, 12.459]]}, "structure_after_r2SCAN": {"cell_angstrom": [10.5, 10.5, 29.0], "elements": "O O O O O O O O O Si O O Si Si O Si Si Si O O O O O O O Si O O O O O Si O O O O O O O O O O Si Si Si O Si O O O Si O O O Si Si O O Si Si Si O Si O Si Si O O Si O Si Si O Hf O O Hf Hf Hf O O Hf Hf O O O O Hf O O O O Hf Hf Hf Hf Hf O O O O Hf Hf O O O Hf O Hf O O O Hf Hf O O Hf O O Hf O Hf O O O Hf Hf O O O O O O Hf O O O O O O O O O O O Ta O O O Sm O O O Sm Sm Sm O Sm Ta O O O Sm O O O", "tags": "0110111011010100010100100010011100100001110011011111110100010000010011112111221212211112112211111122211222221222112122222212122111112212221211111111111111111111111111", "positions_angstrom": [[2.528, 2.356, 7.576], [2.881, 7.952, 10.846], [9.502, 0.645, 10.244], [9.384, 2.866, 5.303], [4.117, 4.493, 11.701], [0.973, 4.341, 11.191], [7.263, 10.106, 11.116], [5.701, 1.542, 7.961], [4.901, 2.117, 10.609], [1.703, 7.886, 9.738], [9.777, 0.232, 5.573], [0.726, 6.777, 10.355], [1.121, 2.605, 8.35], [8.062, 1.089, 10.843], [4.651, 5.591, 5.033], [5.046, 5.304, 8.187], [5.757, 1.38, 6.348], [9.977, 9.768, 9.541], [10.267, 6.33, 7.388], [0.284, 6.793, 15.806], [6.161, 8.542, 7.691], [0.676, 4.146, 8.193], [5.15, 8.398, 12.146], [8.3, 8.687, 6.021], [2.06, 7.514, 8.174], [2.782, 2.344, 5.957], [3.513, 10.336, 12.051], [6.246, 7.569, 5.248], [6.214, 5.723, 7.156], [9.235, 8.583, 10.334], [1.043, 9.394, 9.701], [10.413, 5.495, 10.866], [2.756, 3.814, 5.269], [6.211, 10.37, 5.874], [7.36, 2.046, 9.755], [10.495, 1.789, 7.508], [9.468, 9.701, 8.027], [2.093, 6.323, 5.864], [4.251, 1.66, 5.735], [4.715, 9.268, 9.718], [1.228, 2.143, 9.871], [6.842, 7.674, 10.06], [6.706, 8.83, 6.194], [8.045, 3.649, 5.889], [4.03, 9.084, 11.213], [4.91, 2.432, 13.263], [3.29, 5.213, 5.852], [8.07, 7.807, 12.422], [7.848, 1.71, 12.287], [4.77, 6.641, 9.068], [4.183, 2.92, 11.89], [5.61, 4.018, 8.988], [5.723, 2.737, 17.714], [9.574, 5.692, 12.221], [1.117, 7.121, 6.903], [1.344, 8.049, 15.821], [1.428, 1.684, 5.308], [7.371, 4.934, 5.061], [9.78, 4.975, 8.155], [1.202, 2.757, 11.386], [6.162, 5.963, 5.55], [6.855, 2.518, 5.913], [9.676, 9.382, 6.456], [8.59, 4.231, 7.329], [10.389, 1.69, 5.877], [5.594, 8.053, 9.098], [3.717, 4.89, 7.382], [0.492, 8.458, 6.211], [7.786, 8.547, 11.007], [9.33, 5.162, 9.69], [5.842, 2.444, 9.314], [8.187, 6.213, 12.859], [3.812, 8.984, 23.664], [3.888, 4.093, 18.198], [3.6, 3.651, 16.158], [7.369, 5.318, 19.966], [2.062, 2.584, 23.234], [2.063, 7.833, 23.231], [1.7, 3.076, 16.198], [7.314, 6.544, 23.6], [5.562, 5.252, 18.04], [3.812, 5.169, 22.133], [5.563, 7.832, 23.232], [3.856, 0.09, 19.948], [7.014, 1.44, 14.809], [9.18, 3.043, 18.328], [7.136, 7.827, 19.759], [0.316, -0.081, 22.133], [9.238, 8.374, 18.701], [3.889, 2.615, 19.607], [0.31, 3.734, 23.657], [5.561, 9.299, 21.844], [2.279, 1.321, 19.526], [5.575, 1.43, 19.443], [5.48, 6.692, 19.452], [9.34, 5.332, 15.949], [7.393, 4.02, 18.241], [3.764, 7.824, 19.385], [0.313, 6.545, 23.6], [3.814, 1.294, 23.606], [2.063, 4.048, 21.842], [7.33, 9.25, 18.364], [3.836, 9.226, 17.89], [9.065, 9.303, 21.84], [2.065, 1.322, 21.652], [9.066, 6.574, 21.646], [9.062, 2.582, 23.227], [0.314, 8.986, 23.658], [8.895, 1.548, 19.522], [7.31, 3.733, 23.653], [5.559, 1.32, 21.646], [7.314, 1.293, 23.597], [8.992, 6.598, 19.578], [2.085, 6.502, 19.44], [5.562, 6.571, 21.648], [6.785, 9.09, 14.266], [5.561, 2.583, 23.227], [9.062, 4.051, 21.839], [9.068, 1.323, 21.644], [0.312, 5.168, 22.132], [2.065, 6.57, 21.648], [7.313, -0.084, 22.131], [0.306, 0.485, 19.885], [3.813, 3.736, 23.66], [2.092, 10.402, 18.058], [7.312, 5.168, 22.132], [3.813, -0.082, 22.137], [1.684, 1.492, 15.182], [5.594, 7.937, 17.688], [3.829, 5.341, 20.007], [7.685, 8.512, 16.504], [7.332, 0.139, 19.994], [2.066, 9.297, 21.84], [9.064, 7.835, 23.228], [1.063, 8.234, 19.284], [3.812, 6.543, 23.604], [0.313, 1.294, 23.604], [5.56, 4.049, 21.837], [2.282, 5.268, 17.917], [7.313, 8.984, 23.657], [10.763, 5.632, 20.006], [2.636, 2.39, 12.043], [7.682, 4.086, 16.071], [5.612, -0.048, 18.073], [6.893, 5.379, 12.543], [5.856, 8.22, 15.658], [5.273, 6.63, 14.886], [9.015, 0.199, 18.005], [9.838, 0.024, 13.908], [9.079, 8.693, 14.746], [2.547, 7.947, 16.876], [10.474, 3.815, 15.409], [1.8, 2.614, 18.094], [1.596, 0.222, 13.42], [5.758, 3.123, 15.381], [9.131, 2.039, 14.144], [8.476, 6.359, 14.447], [5.979, 0.369, 13.12], [10.716, 9.598, 18.328], [8.741, 5.702, 17.807], [10.761, 9.2, 16.467], [4.48, 9.448, 15.842], [4.897, 6.267, 12.694], [1.548, 8.595, 14.331], [7.175, 2.647, 19.792], [0.212, 2.055, 12.409]]}, "notes_on_the_results": {"known_limit": "Where our DFT code holds a lanthanide's 4f shell in the core, it uses pslibrary's PAW files with an added f projector. That projector was set by agreement with VASP, so a repeat in VASP isn't wholly independent. "}, "run_times": ["melt and quench of 2 cells with the learned potential PET-MAD, 64 runs (166 atoms): 3,091 to 5,809 s each on 4 vCPUs (AMD EPYC, Intel Xeon).", "r²SCAN relaxation in our DFT code, 128 runs (166 atoms): 147 to 1,119 s each on 16 vCPUs (AMD EPYC, Intel Xeon).", "HSE06 single point in our DFT code, 4 runs (166 atoms): 480 to 665 s each on 16 vCPUs (AMD EPYC)."]}